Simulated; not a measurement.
{"formula": "C12H15Cl3", "space_group": "P-1", "property": "effective masses", "method": {"name": "r²SCAN+rVV10 without spin–orbit coupling or phonons, as the bare bands' conductivity masses, averaged over each edge's carriers at 300 K", "program": "The DFT code and BoltzTraP2 26.3.1", "known_error": "We have no test on crystals of molecules or on bands as narrow as its electrons', whose masses depend strongly on the functional, and whose real carriers often hop as small polarons."}, "notes": ["A carrier's mass is the harmonic mean over directions.", "The distance to the next band is the least at one k-point, among the states within 0.1 eV of the edge.", "Coordinates of k are in the reciprocal axes of the conventional cell.", "The remaining notes are on the crystal's structure and ground state.", "In a crystal of molecules, the gap in r²SCAN+rVV10 was typically 35 to 45% narrower than by G₀W₀ in our tests."], "structure": {"cell": {"a": 9.122, "b": 9.197, "c": 9.123, "alpha": 118.93, "beta": 107.6, "gamma": 102.07}, "sites": [["C", "2i", 0.0436, 0.3054, 0.3965], ["C", "2i", 0.0583, 0.8175, 0.407], ["C", "2i", 0.0988, 0.3585, 0.2834], ["C", "2i", 0.1109, 0.8859, 0.3043], ["C", "2i", 0.1119, 0.304, 0.6759], ["C", "2i", 0.1273, 0.806, 0.6777], ["C", "2i", 0.1615, 0.3664, 0.5775], ["C", "2i", 0.1801, 0.8681, 0.5807], ["C", "2i", 0.2367, 0.3617, 0.8664], ["C", "2i", 0.2552, 0.8594, 0.8625], ["C", "2i", 0.3401, 0.4977, 0.6628], ["C", "2i", 0.3655, 0.9815, 0.6613], ["H", "2i", 0.0058, 0.8751, 0.1976], ["H", "2i", 0.021, 0.2513, 0.1315], ["H", "2i", 0.0887, 0.4848, 0.3102], ["H", "2i", 0.1851, 0.4013, 0.9661], ["H", "2i", 0.2088, 0.0259, 0.3974], ["H", "2i", 0.2179, 0.763, 0.895], ["H", "2i", 0.23, 0.3809, 0.3165], ["H", "2i", 0.2668, 0.2487, 0.8546], ["H", "2i", 0.3562, 0.477, 0.9316], ["H", "2i", 0.3524, 0.5737, 0.6025], ["H", "2i", 0.3807, 0.8814, 0.8726], ["H", "2i", 0.3889, 0.0525, 0.5985], ["H", "2i", 0.4002, 0.5946, 0.8162], ["H", "2i", 0.4256, 0.0853, 0.8146], ["H", "2i", 0.4345, 0.8951, 0.6379], ["Cl", "2i", 0.2042, 0.7462, 0.1761], ["Cl", "2i", 0.2833, 0.078, 0.0607], ["Cl", "2i", 0.4773, 0.3795, 0.6213]], "relaxed_in": "r²SCAN+rVV10", "starting_structure": "a measured one from the Crystallography Open Database"}, "values": {"electron_mass_mₑ": 3.5, "electron_masses_by_direction_mₑ": {"at 6° from b": 2.2, "at 19° from a": 3.3, "at 6° from the normal to the ab plane": 10}, "electron_density_of_states_mass_mₑ": 3.4, "effective_density_of_conduction_states_at_300_K_per_cm3": 1.6e+20, "conduction_bottom_at": "Γ", "distance_to_the_next_conduction_band_eV": 0.13, "hole_mass_mₑ": 2.4, "hole_masses_by_direction_mₑ": {"at 4° from b": 0.98, "at 27° from [011]": 4.9, "normal to the bc plane": 35}, "hole_density_of_states_mass_mₑ": 3.4, "effective_density_of_valence_states_at_300_K_per_cm3": 1.5e+20, "valence_top_at": "zone-boundary point k = (0, 0, 0.5)", "distance_to_the_next_valence_band_eV": 0.26}, "ground_state": {"method": "r²SCAN+rVV10", "program": "dft", "energy_above_hull_meV_per_atom": 95, "magnetic_order": "none"}, "notes_on_the_results": {"notes": ["The remaining notes are on the crystal's structure and ground state.", "Its volume ends 5% smaller than in the measured structure from which it began. The calculation leaves out thermal and zero-point expansion."]}, "run_times": {"this_property": ["r²SCAN+rVV10 single point with band energies, 5 runs (60 atoms, 3×3×3 k-mesh): from 13 s (bands at 153 k-points) to 44 s (bands at 320 k-points) on 16 vCPUs, summing to 2.5 min.", "BoltzTraP2, band interpolation and Boltzmann transport (60 atoms, 8 bands, 471 irreducible k-points): 7 s on 4 vCPUs (AMD EPYC).", "Together these used 40 vCPU-minutes."]}}